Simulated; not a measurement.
{"formula": "CsTiCl3", "space_group": "C2/m", "property": "band gap", "method": {"name": "HSE06, without phonons or spin–orbit coupling", "program": "dft", "known_error": "In our tests on 44 magnetic insulators of 3d metals, HSE06 missed the measured gap, mostly an edge of absorption, by 0.7 eV on average, and was usually too wide."}, "notes": ["Whether the gap is direct is judged in the zone of the magnetic cell, which is twice as large as the crystal's primitive cell and folds its bands.", "HSE06 can hold up moments and open a false gap in a compound that is really a metal, as many with one d electron or a mixed valence are.", "The remaining notes are on the crystal's structure and ground state.", "r²SCAN+U+rVV10 can choose the wrong magnetic order, or give one to a crystal that really has none.", "With a U, an order of the d orbitals can distort a crystal far more than it really does."], "structure": {"cell": {"a": 12.568, "b": 7.193, "c": 12.31, "beta": 90.12}, "sites": [["Cs", "4i", 0.333, 0, 0.1226], ["Cs", "4i", 0.3334, 0, 0.6267], ["Ti", "2a", 0, 0, 0], ["Ti", "2c", 0, 0, 0.5], ["Ti", "4i", 0.0004, 0, 0.2523], ["Cl", "4i", 0.1614, 0, 0.8741], ["Cl", "4i", 0.1628, 0, 0.3766], ["Cl", "8j", 0.0802, 0.2442, 0.1276], ["Cl", "8j", 0.0802, 0.2445, 0.6245]], "relaxed_in": "r²SCAN+U+rVV10 (U = 1.4 eV on Ti)", "starting_structure": "a calculated one from the Materials Project"}, "values": {"band_gap_eV": 2.48, "gap_type": "indirect", "least_direct_gap_eV": 2.52, "sizes_of_the_largest_moments_within_atomic_spheres_μB": {"Ti": 1.6}}, "ground_state": {"method": "r²SCAN+U+rVV10", "program": "dft", "energy_above_hull_meV_per_atom": 0, "band_gap_eV": 1.83, "magnetic_order": "antiferromagnetic"}, "notes_on_the_results": {"notes": ["The remaining notes are on the crystal's structure and ground state.", "The crystal's relaxation began in space group P6_3/mmc with 10 atoms in the primitive cell, and didn't keep that symmetry."]}, "run_times": {"this_property": ["HSE06 single point with band energies (40 atoms, 6 k-points, bands at 7 k-points, spin-polarised): 3.5 min on 32 vCPUs (AMD EPYC)."]}}